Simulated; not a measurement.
{"formula": "Ti6ZnBi2", "space_group": "P-62m", "property": "electric field gradients and quadrupole couplings", "method": {"name": "r²SCAN", "program": "dft", "known_error": "In our tests on 74 crystals, none a known magnet or with a U, 83 quadrupole couplings lay typically 10% from the measured ones, but small ones can be far off, and in four salts with nearly degenerate d orbitals Fe's Mössbauer splittings were mostly 1.6 to 3 times too large."}, "notes": ["The gradients are for atoms at rest. Vzz is the tensor's principal value of largest size. A coupling is the size of eQVzz/h, for the isotope's tabulated quadrupole moment Q (Stone, IAEA, INDC(NDS)-0833, 2021, and for Bi arXiv:2503.19488). A site's number counts its element's sites in the structure's order. The gradients are calculated with harder PAW data than usual, which can change the gradients at elements other than Bi by about a tenth.", "Spin–orbit coupling is left out, which can move the gradients at and beside Bi. In our tests it moved some heavy elements' by next to nothing, and Bi's in Bi₂Se₃ by over half."], "caution": "Some of these results are doubtful; see the notes after them.", "values": {"sites": {"Ti1": {"Vzz_1e21_V_per_m2": -3.97, "asymmetry": 0.63, "isotope": "49Ti", "quadrupole_coupling_size_MHz": 23.7, "highest_NQR_line_MHz": 4.86}, "Ti2": {"Vzz_1e21_V_per_m2": -0.65, "asymmetry": 0.72, "isotope": "49Ti", "quadrupole_coupling_size_MHz": 3.87, "highest_NQR_line_MHz": 0.783}, "Zn": {"Vzz_1e21_V_per_m2": -3.17, "asymmetry": 0.02, "isotope": "67Zn", "quadrupole_coupling_size_MHz": 9.34, "highest_NQR_line_MHz": 2.8}, "Bi": {"Vzz_1e21_V_per_m2": 15.8, "asymmetry": 0.01, "Vzz_axis": "along c", "isotope": "209Bi", "quadrupole_coupling_size_MHz": 161, "highest_NQR_line_MHz": 26.9}}}, "structure": {"cell": {"a": 7.249, "c": 3.726}, "sites": [["Ti", "3f", 0.3849, 0, 0], ["Ti", "3g", 0.7672, 0, 0.5], ["Zn", "1a", 0, 0, 0], ["Bi", "2d", "1/3", "2/3", 0.5]], "relaxed_in": "r²SCAN", "starting_structure": "a calculated one from the Open Quantum Materials Database"}, "ground_state": {"method": "r²SCAN", "program": "dft", "energy_above_hull_meV_per_atom": 36, "magnetic_order": "antiferromagnetic", "kind_of_order_is_decided_in_this_method": false}, "notes_on_the_results": {"notes": ["By Löwdin's projections, Bi's p orbital along the axis of Vzz holds 1.26 electrons, and the two across it 1.34 each on average. These counts move charge from anions to cations, so they compare only between sites with like neighbours, and to about 0.03 electron. In our tests an imbalance of under 0.2 electron followed the gradient poorly.", "At Ti1, Ti2 and Zn, a coarser mesh of k-points may change the gradient by up to a quarter, or by 0.04 × 10²¹ V/m² where it is small.", "The gradients are those of the magnetic state, whose order, uneven filling of the orbitals or slight distortion can give a site a gradient or an asymmetry that the structure's symmetry forbids. Where it makes a site's atoms differ, the largest is given. Vzz runs from −0.65 to −0.58 at Ti2. An NQR line leaves out the hyperfine field of that order, which would split it.", "The remaining notes are on the crystal's structure and ground state.", "The magnetic order is undecided, since the lowest states are too close to rank with confidence. DFT often gives a metal weak moments that the real one lacks, so this one's may not be real."]}, "run_times": {"this_property": ["r²SCAN single point with electric field gradients, 2 runs (18 atoms, spin-polarised, 800 eV cutoff): 5.2 min (270 k-points) and 12 min (560 k-points) on 16 vCPUs (AMD EPYC).", "r²SCAN single point (18 atoms, 312 k-points, spin-polarised): 5.7 min on 16 vCPUs (AMD EPYC).", "Together these used 6.2 vCPU-hours."]}}